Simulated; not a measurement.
{"formula": "UCu4Ag", "space_group": "F-43m", "property": "electric field gradients and quadrupole couplings", "method": {"name": "r²SCAN", "program": "dft", "known_error": "In our tests on 74 crystals, none a known magnet or with a U, 83 quadrupole couplings lay typically 10% from the measured ones, but small ones can be far off, and in four salts with nearly degenerate d orbitals Fe's Mössbauer splittings were mostly 1.6 to 3 times too large."}, "notes": ["The gradients are for atoms at rest. Vzz is the tensor's principal value of largest size. A coupling is the size of eQVzz/h, for the isotope's tabulated quadrupole moment Q (Stone, IAEA, INDC(NDS)-0833, 2021).", "Spin–orbit coupling is left out, which can move the gradients at and beside U. In our tests it moved some heavy elements' by next to nothing, and Bi's in Bi₂Se₃ by over half.", "The gradients are those of the magnetic state, whose order, uneven filling of the orbitals or slight distortion can give a site a gradient or an asymmetry that the structure's symmetry forbids. Where it makes a site's atoms differ, the largest is given. An NQR line leaves out the hyperfine field of that order, which would split it.", "The remaining notes are on the crystal's structure and ground state.", "A partly filled 5f shell has several states in r²SCAN, and a calculation can end in one that is up to 0.1 eV per atom above the lowest, with another gap and another ranking of the magnetic orders. In our tests, r²SCAN's volumes for metals with moments on uranium ran from 4% too small to 7% too large.", "DFT can miss strong correlation in the 5f bands of uranium, so the real states at the Fermi level may be quite different.", "r²SCAN can give a metal moments that are too large, or that the real one lacks, and can choose the wrong order."], "caution": "Some of these results are doubtful; see the notes after them.", "structure": {"cell": {"a": 7.143}, "sites": [["U", "4a", 0, 0, 0], ["Cu", "16e", 0.6237, 0.6237, 0.6237], ["Ag", "4c", 0.25, 0.25, 0.25]], "relaxed_in": "r²SCAN", "starting_structure": "a calculated one from the Materials Project"}, "values": {"sites": {"U": {"Vzz_1e21_V_per_m2": null}, "Cu": {"Vzz_1e21_V_per_m2": -4.69, "asymmetry": 0.05, "Vzz_axis": "along ⟨111⟩", "isotope": "63Cu", "quadrupole_coupling_size_MHz": 25.0, "highest_NQR_line_MHz": 12.5}, "Ag": {"Vzz_1e21_V_per_m2": 0.23, "asymmetry": 0.63}}}, "ground_state": {"method": "r²SCAN", "program": "dft", "energy_above_hull_meV_per_atom": 0, "magnetic_order": "antiferromagnetic"}, "notes_on_the_results": {"notes": ["In 10²¹ V/m², Vzz comes out as +0.49 (asymmetry 0.00) at U. That isn't given as a value, since the f shell may be partly filled, and this calculation can't be relied on for which of its orbitals are filled.", "Among the atoms of Cu, Vzz lies along 8 different directions.", "By Löwdin's projections, Cu's d orbitals hold 9.71 electrons, and dxy + dx²−y² − (dxz + dyz)/2 − dz² is −0.02, with z along the axis of Vzz. These counts move charge from anions to cations, so they compare only between sites with like neighbours, and to about 0.03 electron. A positive imbalance makes Vzz more positive, but uneven p orbitals, which aren't counted, often outweigh it.", "At Ag, a coarser mesh of k-points may change the gradient by up to a quarter, or by 0.04 × 10²¹ V/m² where it is small.", "The remaining notes are on the crystal's structure and ground state.", "The ground state's moments on uranium are the spins alone, without the orbital moments that spin–orbit coupling brings. The real moments on uranium, and their order, may be quite different, and in many such metals they vanish."]}, "run_times": {"this_property": ["r²SCAN single point with electric field gradients, 2 runs (24 atoms, spin-polarised): 2.5 min (245 k-points) and 4.0 min (600 k-points) on 16 vCPUs (AMD EPYC).", "r²SCAN single point (24 atoms, 256 k-points, spin-polarised): 2.4 min on 16 vCPUs (AMD EPYC).", "Together these used 2.4 vCPU-hours."]}}